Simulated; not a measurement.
{"formula": "YZn17Al", "space_group": "R3m", "property": "Bader charges", "method": {"name": "r²SCAN, with Bader's analysis of the density", "program": "our DFT code", "known_error": "In our tests on over 100 crystals, our DFT code's and VASP's mean charges of an element differed by 0.01 e in the median, and by about 0.3 e at most, in perchlorates, where our DFT code's match a calculation with all the electrons."}, "notes": ["Sites are numbered by element in the order of the structure's list, and are given only where an element's atoms differ by 0.05 e or more.", "A Bader charge is not an oxidation state: in a salt it's usually smaller, and in an alloy it also counts how the atoms share the space.", "Our own script averages the atoms' charges, and gives any maximum of the density on a bond between two like atoms of a non-metal or metalloid to those atoms.", "Electrons between the atoms, as in an electride, count as an atom's unless the density has a maximum there."], "structure": {"cell": {"a": 8.733, "c": 13.274}, "sites": [["Y", "3a", 0, 0, 0.0003], ["Zn", "3a", 0, 0, 0.2391], ["Zn", "3a", 0, 0, 0.4347], ["Zn", "9b", 0.1636, 0.8364, 0.1594], ["Zn", "9b", 0.166, 0.834, 0.8325], ["Zn", "9b", 0.1669, 0.8331, 0.5137], ["Zn", "18c", 0.005, 0.3561, 0.0012], ["Al", "3a", 0, 0, 0.7514]], "relaxed_in": "r²SCAN", "starting_structure": "a calculated one from the Alexandria database"}, "values": {"mean_charges_e": {"Y": 1.58, "Zn": -0.12, "Al": 0.53}, "charges_of_unlike_sites_e": {"Zn1": -0.08, "Zn2": 0.06, "Zn3": -0.15, "Zn4": -0.21, "Zn5": -0.15, "Zn6": -0.09}, "mean_basin_volumes_Å3": {"Y": 16.0, "Zn": 15.2, "Al": 17.1}}, "ground_state": {"method": "r²SCAN", "program": "our DFT code", "energy_above_hull_meV_per_atom": 38, "magnetic_order": "none"}, "run_times": {"this_property": ["Our DFT code, r²SCAN single point with Bader charges (19 atoms, 400 k-points): 31 s on 16 vCPUs (AMD EPYC)."]}}